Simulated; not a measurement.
{"formula": "Tl2Pb2OsO6", "space_group": "C2/m", "property": "orbital make-up of the electronic states", "method": {"name": "r²SCAN, with Löwdin's projections of the states", "program": "our DFT code", "known_error": "In our tests on 61 crystals, our DFT code and VASP agreed within 0.05 eV on a centre and 1 point on a share nine times in ten, but another choice of orbitals often changes a share by 10 to 60% of itself, and typically moves a centre by 0.1 eV, or by 0.3 for an early metal's d and 0.7 for a metal's p."}, "notes": ["Our DFT code projects the states on free atoms' orbitals, made orthogonal by Löwdin's method, and our own script averages over energy, so counts and shares are approximate.", "A shell's centre is the mean energy of the middle 80% of its filled states, over all its element's atoms, and its marks are the means around their 10% and 90% points. Its count includes its share of the bonds, so a formally empty shell has one too.", "What a shell has below the lowest energy that is counted, as in the 2s bands of N, O and F, is left out, so its count can be short.", "Energies are from the Fermi level, and states are counted down to −12 eV, or −17 for Tl 6s and Pb 6s. A shell may have gaps between its marks, so its centre is a mean and needn't be a level. Weight in a distant band can pull a mark far out, and the centre too.", "Densities of states are of both spins, and are converged to about 5%, except beside narrow peaks and in dips. Those at the Fermi level are averaged over about 0.1 eV, so beside a steep edge they take in its tail.", "The rest of the states lies in shells that aren't named, such as most elements' outer s, or in no orbital, as between the atoms. Most metals' empty p shells aren't projected on, so their neighbours' counts and shares take in part of that weight.", "These states are calculated without spin–orbit coupling, which would split Os 5d, Pb 6p and Tl 6p.", "The remaining notes are on the crystal's structure and ground state.", "Without a U, r²SCAN can turn an insulating oxide or halide with moments into a metal.", "The magnetic orders were compared without spin–orbit coupling, which is strong on Os, and can change which is lowest.", "r²SCAN can give a metal moments that are too large, or that the real one lacks, and can choose the wrong order."], "structure": {"cell": {"a": 6.409, "b": 10.081, "c": 6.385, "beta": 103.62}, "sites": [["Tl", "4g", 0, 0.1714, 0], ["Pb", "4h", 0, 0.3361, 0.5], ["Os", "2c", 0, 0, 0.5], ["O", "4i", 0.1694, 0, 0.2857], ["O", "8j", 0.1795, 0.1412, 0.6554]], "relaxed_in": "r²SCAN", "starting_structure": "a calculated one from the Alexandria database"}, "values": {"filled_shells": {"Tl 6s": {"electrons_per_atom": 1.7, "centre_eV": -4.91, "lower_mark_eV": -7.4, "upper_mark_eV": -1.8}, "Tl 6p": {"electrons_per_atom": 0.7, "centre_eV": -4.38, "lower_mark_eV": -7.8, "upper_mark_eV": -1.5}, "Pb 6s": {"electrons_per_atom": 1.7, "centre_eV": -7.24, "lower_mark_eV": -9.1, "upper_mark_eV": -2.0}, "Pb 6p": {"electrons_per_atom": 1.0, "centre_eV": -4.54, "lower_mark_eV": -7.4, "upper_mark_eV": -1.7}, "Os 5d": {"electrons_per_atom": 5.2, "centre_eV": -4.98, "lower_mark_eV": -7.4, "upper_mark_eV": -0.6}, "O 2p": {"electrons_per_atom": 4.9, "centre_eV": -3.98, "lower_mark_eV": -7.0, "upper_mark_eV": -1.9}}, "states_at_the_fermi_level_per_eV_per_atom": 0.18, "mean_states_per_eV_per_atom_in_ranges_from_the_fermi_level": {"−1.5 to 0 eV": 0.16, "−0.3 to 0 eV": 0.2, "0 to 0.3 eV": 0.19, "0 to 1.5 eV": 0.28}, "shares_at_the_fermi_level_percent": {"O 2p": 45, "Os 5d": 35, "Tl 6p": 6, "Pb 6s": 5, "Pb 6p": 4, "Tl 6s": 2, "the rest": 2}, "states_at_the_fermi_level_per_eV_per_atom_of_its_element": {"Tl 6s": 0.025, "Tl 6p": 0.065, "Pb 6s": 0.049, "Pb 6p": 0.042, "Os 5d": 0.71, "O 2p": 0.15}}, "ground_state": {"method": "r²SCAN", "program": "our DFT code", "energy_above_hull_meV_per_atom": 75, "magnetic_order": "ferromagnetic"}, "notes_on_the_results": {"notes": ["Within 1.5 eV of the Fermi level the density of states, per eV and atom and averaged over about 0.1 eV, is highest (0.40) at +1.15 eV. Within 1.5 eV of the Fermi level it is lowest (0.022) at −1.10 eV."]}, "run_times": {"this_property": ["Our DFT code, r²SCAN single point with density of states (11 atoms, 294 k-points, 1,859-point k-mesh for the density of states, spin-polarised): 1.7 min on 16 vCPUs (Intel Xeon)."]}}